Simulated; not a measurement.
{"material": "amorphous Ga₆₁Sn₂₉Hf₁₀ oxide", "nominal_atomic_percent": {"Ga": 22.63, "Hf": 3.71, "O": 62.89, "Sn": 10.76}, "how_its_cells_were_made": "The learned potential PET-MAD-S 1.6 cooled 6 melts of about 99 atoms (starting temperature 3400 to 3800 K) at 75 to 83 K/ps, with its pressure corrected to DFT's, to 45% of their starting temperature, and then to 300 K in a few ps. VASP, in r²SCAN+rVV10 without spin, then relaxed each glass's atoms and volume at 0 K. Springs kept the hot anions from pairing. So fast a quench leaves more disorder than a real glass has, and the composition may really crystallise or unmix.", "cell": "Number 6 of 6. One cell's values scatter about the glass's.", "atoms_in_the_cell": {"Ga": 22, "Hf": 3, "O": 61, "Sn": 11}, "structure": {"method": "A learned potential's quench, last relaxed in r²SCAN+rVV10 by our DFT code.", "cubic_cell_side_angstrom": 10.615, "positions_angstrom": {"Ga": [[3.86, 1.85, 2.53], [2.76, 9.49, 8.53], [0.62, 5.39, 4.26], [3.52, 7.25, 4.61], [4.29, 10.0, 4.21], [2.75, 1.54, 8.11], [7.99, 5.81, 9.57], [6.26, 1.58, 10.41], [4.95, 3.66, 7.77], [9.16, 7.22, 5.22], [2.66, 5.0, 2.3], [2.99, 7.58, 0.33], [4.97, 3.97, 0.38], [10.46, 5.91, 10.59], [7.92, 8.7, 3.05], [10.31, 5.59, 7.49], [2.64, 2.88, 5.13], [6.75, 8.78, 10.21], [8.94, 10.43, 0.31], [2.11, 0.01, 5.74], [4.51, 9.88, 0.99], [1.77, 7.27, 6.96]], "Hf": [[9.57, 2.76, 9.31], [10.45, 2.27, 6.06], [9.73, 9.85, 7.96]], "O": [[4.22, 5.43, 9.34], [2.19, 6.21, 3.79], [5.68, 10.35, 5.37], [5.74, 2.2, 3.94], [1.0, 3.8, 5.14], [10.26, 0.03, 1.87], [3.37, 10.61, 7.21], [8.13, 1.5, 10.34], [8.67, 5.86, 6.57], [9.72, 8.49, 3.72], [3.11, 4.04, 0.67], [7.75, 9.34, 1.25], [7.14, 4.63, 4.49], [3.55, 7.08, 6.51], [0.06, 1.73, 3.96], [6.28, 2.71, 6.72], [3.47, 3.55, 3.34], [10.05, 1.29, 8.02], [8.08, 4.14, 8.78], [3.07, 1.14, 4.51], [0.18, 10.61, 5.79], [5.89, 5.24, 7.23], [9.66, 6.53, 9.02], [0.37, 4.22, 9.94], [4.54, 0.13, 2.55], [5.27, 8.22, 0.78], [6.06, 4.91, 1.63], [0.39, 6.63, 5.88], [9.02, 8.44, 6.73], [10.19, 3.72, 7.45], [8.54, 2.64, 5.55], [8.81, 5.6, 0.69], [2.68, 9.33, 0.91], [7.37, 7.92, 4.77], [5.69, 3.11, 9.47], [5.6, 10.47, 10.22], [1.18, 8.87, 7.73], [8.02, 0.02, 3.87], [5.12, 2.25, 1.16], [7.41, 6.98, 2.44], [4.71, 8.28, 3.55], [9.5, 5.83, 3.88], [1.54, 5.74, 7.98], [1.55, 6.44, 0.1], [3.64, 6.43, 1.58], [2.71, 9.12, 4.85], [3.22, 3.2, 8.52], [3.99, 3.78, 6.0], [5.76, 8.58, 7.69], [8.18, 9.52, 9.26], [3.53, 8.0, 9.2], [8.87, 3.24, 2.21], [4.79, 5.9, 4.03], [2.06, 1.56, 1.87], [6.62, 6.96, 9.56], [0.86, 4.5, 2.39], [0.09, 1.93, 0.22], [1.79, 1.87, 6.6], [10.53, 9.9, 9.99], [2.46, 0.44, 9.55], [7.95, 0.2, 6.72]], "Sn": [[5.45, 6.83, 2.32], [10.02, 10.45, 3.88], [0.16, 2.64, 2.13], [7.63, 4.23, 6.56], [6.99, 1.31, 5.23], [7.04, 9.09, 6.33], [2.32, 4.75, 9.55], [4.99, 6.84, 8.13], [5.24, 4.04, 4.44], [8.11, 5.02, 2.61], [1.27, 0.22, 0.57]]}}, "density": {"method": "The volume that VASP's r²SCAN+rVV10 gave after the learned potential's quench.", "known_error": "It was 4% from the measured density (root mean square) in 45 oxide glasses and dense films.", "g_per_cm3": 6.04}, "thermal_conductivity": {"method": "Calculated by the harmonic theory of Allen and Feldman, in r²SCAN+rVV10 without spin, by our plane-wave PAW DFT code. That relaxed the cell's atoms again at its volume, to 0.003 eV/Å, and found its force constants by perturbation theory, at 500 eV and Γ. They were interpolated to 4×4×4 wavevectors, with the long-ranged forces of the Born charges. A mode's diffusivity sums its couplings to the others by the heat flux, and we gave that sum's delta function a Gaussian's standard deviation of 1.1 meV, which is four spacings of the lower half of the modes. The modes have Bose–Einstein statistics, and the structure is frozen at every temperature. Anharmonicity, the long free paths of sound waves, any electrons' heat and a film's interfaces are left out.", "known_error": "It usually reads low, and it failed its check on films. For about 55 bulk oxide glasses at room temperature, it gave a median 0.8 of the measured value, and 0.65 to 1.1 for eight in ten. About a quarter of those were measured as diffusivities, which we multiplied by our own heat capacities. For 19 oxide and nitride films the median was 0.8 too, but that range was 0.5 to 1.6, and it predicted the changes between one laboratory's films no better than assuming none. In–Zn and In–Ga–Zn oxides read 0.45 to 0.75, and no oxide of Hf or Zr could be checked. Other temperatures are nearly unchecked, and the cold values can be much lower still, as Si₃N₄'s was at 100 K.", "cautions": ["Some of these results are doubtful; see the notes after them."], "at_300_k_w_per_m_k": 0.853, "along_x_y_and_z_at_300_k_w_per_m_k": [0.815, 0.898, 0.847], "by_temperature_w_per_m_k": {"100 K": 0.45, "150 K": 0.608, "200 K": 0.719, "250 K": 0.798, "300 K": 0.853, "400 K": 0.923, "500 K": 0.961, "600 K": 0.984}, "notes_on_the_results": {"cautions": ["In this cell, some interpolated modes away from Γ are imaginary, and are left out."]}}, "dielectric_response": {"method": "Perturbation theory in r²SCAN+rVV10 by our DFT code, on a shifted 2×2×2 mesh, with the ions' part from the harmonic modes at Γ. One soft mode can dominate that part in a cell.", "known_error": "These weren't themselves checked against measurements. In 356 oxide cells both constants were a median 2% above those of a method in VASP, whose static constant erred by about 25% against measured oxides. That one was 1.6 to 1.8 times too high for five of nine films with much La or Zr, and only 0.4 to 0.6 of the four highest measured constants, those of Nb₂O₅, SrTa₂O₆, LaLuO₃ and a bismuth borate.", "electronic_dielectric_constant": 3.84, "static_dielectric_constant": 18.7, "mean_born_charges_e": {"Ga": 3.04, "Hf": 4.89, "O": -2.06, "Sn": 4.0}}, "run_times": ["r²SCAN+rVV10 relaxation, perturbation theory with a field and Allen–Feldman sums in our DFT code (97 atoms): 595 s on 16 vCPUs (AMD EPYC)."]}